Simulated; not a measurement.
{"material": "amorphous Tm₀.₇Al₀.₃O₀.₉₁N₀.₃₉ on SiGe₃", "family": "amorphous insulators on silicon, germanium and other cubic channels", "design": {"channel": "SiGe3", "host": "Tm", "guest": "Al", "share": 0.3, "nitrogen": 0.3}, "what": "one periodic stack of amorphous Tm₀.₇Al₀.₃O₀.₉₁N₀.₃₉ and SiGe₃(001), with two interfaces", "formula": "Al17Tm39Ge64N26O61Si24", "method": "A stack is periodic, with two abrupt interfaces on SiGe₃(001), and has no native oxide, interlayer, hydrogen or fixed charge. The insulator has just enough extra anions to take the electrons of the faces' cut bonds. The channel is an unstrained, ordered cell of eight atoms, and not a random alloy. The insulator was melted and quenched between the faces by the learned potential PET-MAD, with every mass set to 25 u, under restraints that keep the channel whole, its back bonds free of anions, the anions apart and the film unpolarised. Then r²SCAN relaxed it for up to about eight steps at one k-point, with the channel's inner planes held, and lined up the two sides by the potentials at their atoms. The insulator's edges are medians over 6 cells of the glass alone, which PET-MAD quenched and r²SCAN relaxed. They are from PBE0 with 1/ε∞ of exact exchange, in one snapshot of PET-MAD's zero-point and 300 K vibrations. The channel's edges are HSE06's at r²SCAN's lattice, with the valence edge raised as spin–orbit coupling raises r²SCAN's. The code is our DFT code, but for the channel's lattice and spin–orbit shift and the glass's ε∞, which are VASP's.", "check_against_measurements": {"summary": "This method failed its check, against internal photoemission from one group on 12 channels and photoemission from seven groups on silicon. Between channels, a change in the insulator's conduction edge over the channel's valence edge was 0.68 eV off (root mean square), where 0.5 was allowed and predicting no change gives 0.70. A change of insulator was 0.69 eV off for electrons, against 0.64, and 0.87 for holes, against 0.92. Without silica, both were about twice as far off as predicting no change. Against internal photoemission, the conduction edges of insulators other than silica lay 0.5 eV too low on silicon, on average, and 0.5 eV too high on germanium. Barriers for holes were 0.7 eV too high on average, and Al₂O₃'s and HfO₂'s on silicon 0.9 to 2.3 eV too high. Nine of the alloy channels weren't compared, SiGe among them. The channel's gap, which the barrier for electrons subtracts, is unchecked, as are the density, the permittivity and the bonds.", "properties": {}}, "known_limit": "Where our DFT code holds a lanthanide's 4f shell in the core, it uses pslibrary's PAW files with an added f projector. That projector was set by agreement with VASP, so a repeat in VASP isn't wholly independent.", "caveats": ["The potential feels no long-range field, and it sets where the ions near the interface end up, and so the interface's dipole. Melting eight pairs again in r²SCAN moved their mean barriers by up to 0.7 eV, and the standard errors leave that out.", "A stack has a gap if r²SCAN gives it over 0.3 eV at its one k-point. The others are averaged in, and the mean is unsound if they are the majority.", "The learned potential treated Tm as Lu. DFT has Tm with its 4f shell in the core, so the edges leave out any 4f levels.", "By our own rule, a cell is partly crystallised if its cations' strongest Bragg peak is over half a perfect crystal's. Glassy ones have 0.15 to 0.4 of it, and some lie between.", "The hybrid's gaps of these glasses can miss those of real films by about 2 eV either way. Silica's is 9.9 eV against a measured 8.9 (Afanas'ev and Stesmans, 2000)."], "this_stack": {"electron_barrier_ev": 1.914, "hole_barrier_ev": 1.47, "r2scan_gap_at_one_k_point_ev": 0.425}, "mean_of_all_stacks": {"electron_barrier_ev": 2.014, "hole_barrier_ev": 1.37, "percent_with_a_gap": 50.0}, "partly_crystallised": false, "strongest_bragg_peak_of_the_cations": 0.188, "mean_atom_of_the_channel_faces": {"bonds_to_insulator_anions": 1.75, "bonds_to_insulator_cations": 0.0, "bonds_along_the_face": 0.0, "share_with_under_four_bonds": 0.312}, "largest_force_left_ev_angstrom": 0.386, "quench_ps": 13.8, "structure_from_learned_potential": {"lattice_angstrom": [[11.229, 0.0, 0.0], [0.0, 11.229, 0.0], [0.0, 0.0, 31.409]], "sites_fractional": [["Ge", 0.9818, 0.9969, 0.4283], ["Ge", 0.297, 0.2694, 0.4499], ["Ge", 0.9896, 0.4286, 0.4652], ["Ge", 0.2797, 0.7506, 0.4494], ["Ge", 0.5008, 0.9736, 0.4492], ["Ge", 0.7425, 0.2508, 0.4583], ["Ge", 0.4938, 0.4799, 0.4376], ["Ge", 0.7097, 0.6892, 0.4468], ["Ge", 0.3842, 0.1121, 0.403], ["Ge", 0.3709, 0.6175, 0.3963], ["Ge", 0.8563, 0.1464, 0.3984], ["Ge", 0.8806, 0.5929, 0.4076], ["Si", 0.1289, 0.3624, 0.4072], ["Si", 0.1364, 0.8681, 0.4028], ["Si", 0.6318, 0.3586, 0.3994], ["Si", 0.6285, 0.8621, 0.4018], ["Si", 0.2491, 0.9985, 0.3587], ["Si", 0.2385, 0.4927, 0.3587], ["Si", 0.7464, 0.9946, 0.3583], ["Si", 0.7489, 0.4931, 0.3581], ["Ge", 0.0041, 0.2546, 0.3574], ["Ge", 0.9952, 0.742, 0.3616], ["Ge", 0.5003, 0.2442, 0.3569], ["Ge", 0.5, 0.7491, 0.3563], ["Ge", 0.1264, 0.1236, 0.3128], ["Ge", 0.3736, 0.3764, 0.3128], ["Ge", 0.1264, 0.6236, 0.3128], ["Ge", 0.3736, 0.8764, 0.3128], ["Ge", 0.6264, 0.1236, 0.3128], ["Ge", 0.8736, 0.3764, 0.3128], ["Ge", 0.6264, 0.6236, 0.3128], ["Ge", 0.8736, 0.8764, 0.3128], ["Ge", 0.0014, 0.9986, 0.2671], ["Ge", 0.2486, 0.2514, 0.2671], ["Ge", 0.0014, 0.4986, 0.2671], ["Ge", 0.2486, 0.7514, 0.2671], ["Ge", 0.5014, 0.9986, 0.2671], ["Ge", 0.7486, 0.2514, 0.2671], ["Ge", 0.5014, 0.4986, 0.2671], ["Ge", 0.7486, 0.7514, 0.2671], ["Ge", 0.3736, 0.1236, 0.2225], ["Ge", 0.3736, 0.6236, 0.2225], ["Ge", 0.8736, 0.1236, 0.2225], ["Ge", 0.8736, 0.6236, 0.2225], ["Si", 0.1264, 0.3764, 0.2224], ["Si", 0.1264, 0.8764, 0.2224], ["Si", 0.6264, 0.3764, 0.2224], ["Si", 0.6264, 0.8764, 0.2224], ["Si", 0.2486, 0.9986, 0.1788], ["Si", 0.2486, 0.4986, 0.1788], ["Si", 0.7486, 0.9986, 0.1788], ["Si", 0.7486, 0.4986, 0.1788], ["Ge", 0.0014, 0.2514, 0.1788], ["Ge", 0.0014, 0.7514, 0.1788], ["Ge", 0.5014, 0.2514, 0.1788], ["Ge", 0.5014, 0.7514, 0.1788], ["Ge", 0.1264, 0.1236, 0.1341], ["Ge", 0.3736, 0.3764, 0.1341], ["Ge", 0.1264, 0.6236, 0.1341], ["Ge", 0.3736, 0.8764, 0.1341], ["Ge", 0.6264, 0.1236, 0.1341], ["Ge", 0.8736, 0.3764, 0.1341], ["Ge", 0.6264, 0.6236, 0.1341], ["Ge", 0.8736, 0.8764, 0.1341], ["Ge", 0.999, 0.9975, 0.0888], ["Ge", 0.2441, 0.259, 0.0866], ["Ge", 0.9981, 0.497, 0.0866], ["Ge", 0.2477, 0.7538, 0.0861], ["Ge", 0.4932, 0.0038, 0.0884], ["Ge", 0.7478, 0.2603, 0.0889], ["Ge", 0.4935, 0.5026, 0.0877], ["Ge", 0.7465, 0.7541, 0.0867], ["Ge", 0.3638, 0.1276, 0.0435], ["Ge", 0.3655, 0.6214, 0.0391], ["Ge", 0.8721, 0.1281, 0.0472], ["Ge", 0.8615, 0.6123, 0.0424], ["Si", 0.122, 0.3802, 0.0381], ["Si", 0.1247, 0.8827, 0.0421], ["Si", 0.6253, 0.388, 0.0448], ["Si", 0.6124, 0.8794, 0.0441], ["Si", 0.2313, 0.0208, 0.9964], ["Si", 0.2109, 0.5312, 0.9925], ["Si", 0.7094, 0.0401, 0.0079], ["Si", 0.7125, 0.5247, 0.9939], ["Ge", 0.0234, 0.2182, 0.9978], ["Ge", 0.001, 0.7367, 0.0037], ["Ge", 0.5132, 0.2451, 0.005], ["Ge", 0.5056, 0.7391, 0.9958], ["Tm", 0.6294, 0.9542, 0.6996], ["Tm", 0.3804, 0.861, 0.9087], ["O", 0.4115, 0.1931, 0.8118], ["O", 0.6746, 0.3693, 0.6326], ["Tm", 0.5636, 0.3433, 0.6903], ["Tm", 0.3859, 0.1917, 0.5517], ["O", 0.1581, 0.9281, 0.8919], ["O", 0.6329, 0.3069, 0.8036], ["O", 0.0423, 0.1076, 0.8379], ["Tm", 0.6425, 0.2021, 0.599], ["N", 0.1354, 0.1186, 0.9715], ["Tm", 0.0397, 0.9549, 0.6971], ["O", 0.0182, 0.4415, 0.8465], ["O", 0.7035, 0.6376, 0.6478], ["O", 0.6394, 0.5071, 0.7128], ["O", 0.8314, 0.9793, 0.6985], ["Tm", 0.4621, 0.3906, 0.8129], ["Tm", 0.8648, 0.0272, 0.8532], ["Tm", 0.9092, 0.4558, 0.9017], ["O", 0.4815, 0.6704, 0.7235], ["O", 0.4087, 0.8426, 0.4655], ["O", 0.6713, 0.8951, 0.6359], ["O", 0.2591, 0.6717, 0.6875], ["Tm", 0.6438, 0.3286, 0.9119], ["Al", 0.2477, 0.5712, 0.8933], ["O", 0.4974, 0.2089, 0.6427], ["Al", 0.1508, 0.4223, 0.8158], ["Tm", 0.1472, 0.9566, 0.8224], ["O", 0.5628, 0.8159, 0.5512], ["O", 0.3003, 0.8066, 0.7737], ["O", 0.5625, 0.9247, 0.9217], ["O", 0.5132, 0.4366, 0.8825], ["O", 0.2478, 0.4854, 0.943], ["Tm", 0.6399, 0.6262, 0.767], ["Tm", 0.8496, 0.9648, 0.621], ["Tm", 0.2876, 0.2076, 0.749], ["Tm", 0.0057, 0.793, 0.8952], ["O", 0.6244, 0.5698, 0.5606], ["N", 0.074, 0.8198, 0.5587], ["Tm", 0.66, 0.9582, 0.524], ["Tm", 0.0931, 0.6442, 0.7152], ["Tm", 0.4791, 0.6755, 0.5177], ["Tm", 0.3637, 0.8224, 0.7039], ["Tm", 0.2619, 0.4664, 0.5268], ["Tm", 0.7628, 0.5256, 0.5199], ["O", 0.3035, 0.8081, 0.5863], ["O", 0.5538, 0.0539, 0.5659], ["O", 0.2564, 0.0322, 0.7712], ["O", 0.4204, 0.3543, 0.7443], ["Al", 0.3769, 0.1117, 0.8592], ["O", 0.7895, 0.9893, 0.9674], ["N", 0.8356, 0.3791, 0.4744], ["Al", 0.513, 0.5967, 0.8686], ["Tm", 0.3448, 0.3325, 0.9101], ["O", 0.5038, 0.9655, 0.7579], ["O", 0.9677, 0.0477, 0.9114], ["O", 0.0017, 0.0633, 0.7538], ["Tm", 0.8394, 0.7248, 0.6857], ["Tm", 0.9239, 0.8232, 0.5166], ["O", 0.3104, 0.9504, 0.9622], ["O", 0.9853, 0.7942, 0.7346], ["N", 0.5937, 0.5808, 0.468], ["Tm", 0.1643, 0.9406, 0.6082], ["O", 0.3794, 0.666, 0.8907], ["N", 0.2649, 0.6739, 0.4988], ["O", 0.7524, 0.4495, 0.9511], ["O", 0.976, 0.8718, 0.8274], ["N", 0.1406, 0.5623, 0.7779], ["Tm", 0.3216, 0.634, 0.6225], ["Al", 0.7816, 0.3622, 0.8099], ["O", 0.3213, 0.0583, 0.6015], ["O", 0.208, 0.9082, 0.6734], ["O", 0.6413, 0.1587, 0.7213], ["O", 0.1753, 0.4446, 0.694], ["Al", 0.766, 0.7218, 0.8606], ["O", 0.7762, 0.734, 0.8058], ["O", 0.921, 0.2537, 0.954], ["Al", 0.3759, 0.1132, 0.652], ["N", 0.6447, 0.6551, 0.9834], ["O", 0.475, 0.743, 0.6459], ["N", 0.8857, 0.5927, 0.5818], ["O", 0.7924, 0.5102, 0.7931], ["O", 0.4754, 0.3319, 0.9593], ["Tm", 0.7114, 0.7273, 0.5865], ["N", 0.969, 0.8116, 0.6432], ["Al", 0.5576, 0.6156, 0.6751], ["N", 0.4435, 0.4933, 0.6581], ["O", 0.7343, 0.1308, 0.9014], ["Tm", 0.8338, 0.4728, 0.6414], ["Al", 0.3773, 0.9398, 0.7892], ["Tm", 0.949, 0.6001, 0.8133], ["Al", 0.8538, 0.1153, 0.9392], ["Tm", 0.4731, 0.9024, 0.605], ["N", 0.058, 0.4656, 0.514], ["O", 0.8188, 0.1522, 0.6112], ["N", 0.1428, 0.2969, 0.7775], ["N", 0.4833, 0.5859, 0.8104], ["O", 0.9241, 0.7836, 0.9578], ["N", 0.3087, 0.3447, 0.5811], ["N", 0.3869, 0.5736, 0.5619], ["O", 0.7826, 0.3635, 0.8678], ["Tm", 0.2907, 0.6547, 0.8129], ["Tm", 0.1967, 0.3419, 0.6363], ["O", 0.7075, 0.7925, 0.7293], ["N", 0.8925, 0.6337, 0.8787], ["N", 0.6188, 0.1383, 0.9796], ["O", 0.2521, 0.1668, 0.8907], ["O", 0.7574, 0.0358, 0.7947], ["Tm", 0.346, 0.5172, 0.7173], ["Tm", 0.0088, 0.389, 0.7282], ["O", 0.4494, 0.9812, 0.6708], ["O", 0.6317, 0.687, 0.8858], ["N", 0.805, 0.8971, 0.5599], ["N", 0.3704, 0.9541, 0.847], ["O", 0.0287, 0.0715, 0.6355], ["Al", 0.0095, 0.708, 0.599], ["Al", 0.0207, 0.4858, 0.5717], ["Tm", 0.8463, 0.877, 0.7701], ["O", 0.1118, 0.6327, 0.9793], ["O", 0.2677, 0.1969, 0.4983], ["Al", 0.9506, 0.2154, 0.6312], ["O", 0.4955, 0.1696, 0.894], ["N", 0.3796, 0.4015, 0.4694], ["O", 0.5519, 0.2936, 0.5516], ["N", 0.1412, 0.5979, 0.5895], ["Al", 0.1274, 0.0743, 0.9118], ["O", 0.8944, 0.9511, 0.47], ["O", 0.1549, 0.6784, 0.8692], ["Al", 0.5935, 0.0751, 0.9241], ["Tm", 0.8337, 0.1539, 0.7302], ["Tm", 0.7138, 0.8118, 0.9427], ["O", 0.8023, 0.8638, 0.8844], ["Al", 0.2041, 0.7232, 0.5504], ["N", 0.2786, 0.4485, 0.8538], ["Al", 0.0248, 0.1912, 0.7908], ["Tm", 0.59, 0.1277, 0.7857], ["N", 0.9291, 0.5525, 0.6971], ["N", 0.0049, 0.3598, 0.6112], ["Tm", 0.4975, 0.4389, 0.5907], ["N", 0.7776, 0.7083, 0.4988], ["O", 0.9234, 0.2644, 0.6855], ["O", 0.2681, 0.1964, 0.6795], ["N", 0.8898, 0.2772, 0.7788]]}, "structure_after_r2scan": {"lattice_angstrom": [[11.229, 0.0, 0.0], [0.0, 11.229, 0.0], [0.0, 0.0, 31.409]], "sites_fractional": [["Ge", 0.9657, 0.0003, 0.4309], ["Ge", 0.3071, 0.2758, 0.4489], ["Ge", 0.9902, 0.431, 0.4656], ["Ge", 0.2873, 0.751, 0.4521], ["Ge", 0.4968, 0.9831, 0.4539], ["Ge", 0.7381, 0.2595, 0.4584], ["Ge", 0.5006, 0.4932, 0.4341], ["Ge", 0.7175, 0.6904, 0.4506], ["Ge", 0.3859, 0.1112, 0.402], ["Ge", 0.3713, 0.6278, 0.3951], ["Ge", 0.8515, 0.1533, 0.398], ["Ge", 0.8784, 0.601, 0.4051], ["Si", 0.1309, 0.3665, 0.4069], ["Si", 0.1304, 0.8681, 0.4074], ["Si", 0.6337, 0.3643, 0.3986], ["Si", 0.6284, 0.8698, 0.4039], ["Si", 0.2459, 0.997, 0.3601], ["Si", 0.242, 0.4964, 0.3585], ["Si", 0.747, 0.9949, 0.3586], ["Si", 0.7497, 0.4942, 0.3572], ["Ge", 0.0052, 0.2546, 0.3575], ["Ge", 0.9974, 0.7449, 0.3611], ["Ge", 0.5014, 0.2477, 0.3571], ["Ge", 0.5057, 0.7552, 0.3566], ["Ge", 0.1264, 0.1236, 0.3128], ["Ge", 0.3736, 0.3764, 0.3128], ["Ge", 0.1264, 0.6236, 0.3128], ["Ge", 0.3736, 0.8764, 0.3128], ["Ge", 0.6264, 0.1236, 0.3128], ["Ge", 0.8736, 0.3764, 0.3128], ["Ge", 0.6264, 0.6236, 0.3128], ["Ge", 0.8736, 0.8764, 0.3128], ["Ge", 0.0014, 0.9986, 0.2671], ["Ge", 0.2486, 0.2514, 0.2671], ["Ge", 0.0014, 0.4986, 0.2671], ["Ge", 0.2486, 0.7514, 0.2671], ["Ge", 0.5014, 0.9986, 0.2671], ["Ge", 0.7486, 0.2514, 0.2671], ["Ge", 0.5014, 0.4986, 0.2671], ["Ge", 0.7486, 0.7514, 0.2671], ["Ge", 0.3736, 0.1236, 0.2225], ["Ge", 0.3736, 0.6236, 0.2225], ["Ge", 0.8736, 0.1236, 0.2225], ["Ge", 0.8736, 0.6236, 0.2225], ["Si", 0.1264, 0.3764, 0.2224], ["Si", 0.1264, 0.8764, 0.2224], ["Si", 0.6264, 0.3764, 0.2224], ["Si", 0.6264, 0.8764, 0.2224], ["Si", 0.2486, 0.9986, 0.1788], ["Si", 0.2486, 0.4986, 0.1788], ["Si", 0.7486, 0.9986, 0.1788], ["Si", 0.7486, 0.4986, 0.1788], ["Ge", 0.0014, 0.2514, 0.1788], ["Ge", 0.0014, 0.7514, 0.1788], ["Ge", 0.5014, 0.2514, 0.1788], ["Ge", 0.5014, 0.7514, 0.1788], ["Ge", 0.1264, 0.1236, 0.1341], ["Ge", 0.3736, 0.3764, 0.1341], ["Ge", 0.1264, 0.6236, 0.1341], ["Ge", 0.3736, 0.8764, 0.1341], ["Ge", 0.6264, 0.1236, 0.1341], ["Ge", 0.8736, 0.3764, 0.1341], ["Ge", 0.6264, 0.6236, 0.1341], ["Ge", 0.8736, 0.8764, 0.1341], ["Ge", 0.9991, 0.9969, 0.0891], ["Ge", 0.2466, 0.2557, 0.0866], ["Ge", 0.9994, 0.4957, 0.0871], ["Ge", 0.2448, 0.7569, 0.0869], ["Ge", 0.4899, 0.0077, 0.0892], ["Ge", 0.7499, 0.2594, 0.0893], ["Ge", 0.4964, 0.5008, 0.0882], ["Ge", 0.7496, 0.7508, 0.0885], ["Ge", 0.3637, 0.1265, 0.0407], ["Ge", 0.3583, 0.6184, 0.0412], ["Ge", 0.8751, 0.1286, 0.0469], ["Ge", 0.8642, 0.6136, 0.0431], ["Si", 0.1225, 0.3762, 0.0383], ["Si", 0.1238, 0.885, 0.0411], ["Si", 0.629, 0.3866, 0.0449], ["Si", 0.6214, 0.8875, 0.0484], ["Si", 0.2304, 0.0184, 0.9937], ["Si", 0.211, 0.5275, 0.9935], ["Si", 0.7147, 0.0382, 0.0081], ["Si", 0.7179, 0.5237, 0.9951], ["Ge", 0.0279, 0.2143, 0.9962], ["Ge", 0.0015, 0.7373, 0.004], ["Ge", 0.5192, 0.2442, 0.0052], ["Ge", 0.5275, 0.7256, 0.0128], ["Tm", 0.6585, 0.96, 0.6982], ["Tm", 0.3492, 0.8582, 0.903], ["O", 0.4221, 0.1926, 0.8103], ["O", 0.7083, 0.3649, 0.6352], ["Tm", 0.59, 0.3434, 0.6924], ["Tm", 0.423, 0.2036, 0.549], ["O", 0.1702, 0.9427, 0.8884], ["O", 0.6496, 0.2989, 0.8069], ["O", 0.0552, 0.1285, 0.8472], ["Tm", 0.6754, 0.1926, 0.5991], ["N", 0.1418, 0.1217, 0.9678], ["Tm", 0.0781, 0.9693, 0.701], ["O", 0.0377, 0.4471, 0.8487], ["O", 0.7333, 0.64, 0.651], ["O", 0.6629, 0.5067, 0.7142], ["O", 0.8641, 0.9886, 0.7009], ["Tm", 0.4816, 0.3904, 0.814], ["Tm", 0.8677, 0.036, 0.8537], ["Tm", 0.9269, 0.4693, 0.9025], ["O", 0.5131, 0.6805, 0.7218], ["O", 0.4004, 0.8572, 0.4676], ["O", 0.7047, 0.9028, 0.6357], ["O", 0.2902, 0.673, 0.6869], ["Tm", 0.6626, 0.3238, 0.9136], ["Al", 0.2753, 0.5782, 0.897], ["O", 0.5165, 0.2238, 0.6374], ["Al", 0.173, 0.4338, 0.8193], ["Tm", 0.1494, 0.9773, 0.8174], ["O", 0.5871, 0.8109, 0.5491], ["O", 0.3205, 0.802, 0.7683], ["O", 0.5582, 0.9166, 0.9251], ["O", 0.5355, 0.434, 0.8825], ["O", 0.2612, 0.4884, 0.9455], ["Tm", 0.6622, 0.6333, 0.7669], ["Tm", 0.8843, 0.9708, 0.6209], ["Tm", 0.3058, 0.2155, 0.7486], ["Tm", 0.0178, 0.8111, 0.8962], ["O", 0.647, 0.5719, 0.5628], ["N", 0.0961, 0.8295, 0.5593], ["Tm", 0.6905, 0.9513, 0.5199], ["Tm", 0.1256, 0.6605, 0.7192], ["Tm", 0.4964, 0.6543, 0.5247], ["Tm", 0.3952, 0.8294, 0.7012], ["Tm", 0.2599, 0.4636, 0.5173], ["Tm", 0.8041, 0.5257, 0.5268], ["O", 0.3348, 0.8007, 0.583], ["O", 0.5815, 0.0538, 0.563], ["O", 0.2646, 0.0311, 0.7631], ["O", 0.4472, 0.353, 0.7447], ["Al", 0.3869, 0.1119, 0.8577], ["O", 0.7905, 0.9801, 0.9683], ["N", 0.8382, 0.383, 0.4752], ["Al", 0.5363, 0.5938, 0.8688], ["Tm", 0.3601, 0.3324, 0.9103], ["O", 0.5116, 0.9676, 0.753], ["O", 0.9721, 0.0309, 0.913], ["O", 0.0226, 0.0724, 0.7641], ["Tm", 0.871, 0.7369, 0.6867], ["Tm", 0.9464, 0.8234, 0.5151], ["O", 0.3085, 0.9351, 0.9631], ["O", 0.0193, 0.8116, 0.7377], ["N", 0.5924, 0.5935, 0.4674], ["Tm", 0.1877, 0.9473, 0.6082], ["O", 0.411, 0.6648, 0.8937], ["N", 0.2844, 0.6659, 0.501], ["O", 0.765, 0.4561, 0.9523], ["O", 0.9851, 0.8901, 0.8296], ["N", 0.163, 0.5717, 0.7822], ["Tm", 0.3467, 0.633, 0.6228], ["Al", 0.7934, 0.3638, 0.8131], ["O", 0.3452, 0.0729, 0.5979], ["O", 0.2401, 0.9155, 0.6721], ["O", 0.6636, 0.162, 0.7204], ["O", 0.2091, 0.4443, 0.6981], ["Al", 0.7877, 0.726, 0.8589], ["O", 0.7999, 0.7381, 0.8042], ["O", 0.9225, 0.2437, 0.9531], ["Al", 0.403, 0.1192, 0.6492], ["N", 0.643, 0.653, 0.9839], ["O", 0.5073, 0.7417, 0.6416], ["N", 0.9099, 0.599, 0.5871], ["O", 0.7941, 0.5126, 0.7979], ["O", 0.4909, 0.3329, 0.9591], ["Tm", 0.7337, 0.7338, 0.5891], ["N", 0.0064, 0.8227, 0.6453], ["Al", 0.5859, 0.6188, 0.675], ["N", 0.4705, 0.4949, 0.6601], ["O", 0.7392, 0.1237, 0.903], ["Tm", 0.8613, 0.4775, 0.6475], ["Al", 0.3841, 0.9411, 0.7842], ["Tm", 0.9609, 0.5963, 0.8106], ["Al", 0.8597, 0.1024, 0.9405], ["Tm", 0.4971, 0.9054, 0.6006], ["N", 0.0498, 0.4746, 0.5159], ["O", 0.8563, 0.1595, 0.611], ["N", 0.1663, 0.3041, 0.7822], ["N", 0.5012, 0.5882, 0.81], ["O", 0.9268, 0.7793, 0.9572], ["N", 0.3487, 0.3967, 0.5785], ["N", 0.3963, 0.5171, 0.5637], ["O", 0.8024, 0.3652, 0.8706], ["Tm", 0.3141, 0.6666, 0.8157], ["Tm", 0.2339, 0.358, 0.639], ["O", 0.7334, 0.8023, 0.729], ["N", 0.9189, 0.6447, 0.876], ["N", 0.6223, 0.1331, 0.9806], ["O", 0.2652, 0.172, 0.8889], ["O", 0.7689, 0.0417, 0.7937], ["Tm", 0.3808, 0.5264, 0.7208], ["Tm", 0.0404, 0.3981, 0.7302], ["O", 0.4809, 0.9887, 0.6655], ["O", 0.6587, 0.6795, 0.8852], ["N", 0.8307, 0.8961, 0.5605], ["N", 0.3725, 0.9558, 0.8417], ["O", 0.063, 0.0813, 0.6385], ["Al", 0.0348, 0.7177, 0.6009], ["Al", 0.0444, 0.4953, 0.576], ["Tm", 0.8695, 0.8871, 0.7702], ["O", 0.1097, 0.6261, 0.9815], ["O", 0.28, 0.2337, 0.5031], ["Al", 0.9839, 0.2239, 0.6338], ["O", 0.5028, 0.1642, 0.8938], ["N", 0.3922, 0.4075, 0.4653], ["O", 0.5895, 0.2951, 0.5524], ["N", 0.1638, 0.6073, 0.5902], ["Al", 0.1261, 0.0892, 0.9046], ["O", 0.8729, 0.9542, 0.4724], ["O", 0.1953, 0.7066, 0.8809], ["Al", 0.5945, 0.0671, 0.9249], ["Tm", 0.8564, 0.1629, 0.7334], ["Tm", 0.7137, 0.8079, 0.9393], ["O", 0.8059, 0.8689, 0.8832], ["Al", 0.2195, 0.7276, 0.5506], ["N", 0.2985, 0.4582, 0.857], ["Al", 0.041, 0.2119, 0.7986], ["Tm", 0.6001, 0.1265, 0.7838], ["N", 0.959, 0.5648, 0.7032], ["N", 0.0429, 0.3672, 0.6145], ["Tm", 0.5484, 0.4342, 0.5961], ["N", 0.7982, 0.7026, 0.5004], ["O", 0.9482, 0.2736, 0.6877], ["O", 0.2972, 0.2023, 0.6777], ["N", 0.9091, 0.2911, 0.7819]]}, "definitions": "The barrier for holes is the channel's valence edge less the insulator's, and that for electrons is the insulator's conduction edge less the channel's. By our own rule, the glass's valence edge passes over one filled level for every 20 anions, which in oxides usually puts it 0.2 to 0.7 eV under the highest, and with nitrogen can put it further. Its conduction edge passes over up to as many empty levels that are spread over fewer than ten atoms.", "run_times": ["r²SCAN and HSE06 on the channel's crystal in our DFT code (8 atoms): 227 s on 16 vCPUs (AMD EPYC).", "melt, quench and vibrations of the glass with PET-MAD, 6 runs (106 atoms): 1,789 to 2,173 s each on 4 vCPUs (AMD EPYC).", "r²SCAN relaxation of the glass in our DFT code, 6 runs (106 atoms): 152 to 330 s each on 16 vCPUs (AMD EPYC, Intel Xeon).", "levels of the glass in our DFT code, once with HSE06 and twice with dielectric-dependent PBE0, 6 runs (106 atoms): 190 to 588 s each on 16 vCPUs (AMD EPYC, Intel Xeon).", "melt and quench of the insulator on the channel with PET-MAD, 10 runs (231 atoms): 570 to 1,096 s each on 16 vCPUs (AMD EPYC, Intel Xeon).", "r²SCAN relaxation of the stack in our DFT code, 10 runs (231 atoms): 243 to 454 s each on 16 vCPUs (AMD EPYC)."]}